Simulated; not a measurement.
{"formula": "Sr2ZrF8", "space_group": "I-42m", "property": "relaxed structure and formation energy", "method": {"name": "r²SCAN", "program": "dft", "known_error": "On oxides and halides in our tests, it missed measured formation enthalpies by 0.07 eV per atom and volumes by 1% on average. Its competing phases and elements may have used any of our builds. Put on one zero, their energies agreed within 0.13 meV per atom in nine of ten, but about one magnetic run in fifty ended in another state."}, "notes": ["A learned potential took the relaxation's first steps, and DFT finished it. No distortion of lower symmetry was looked for, except any that an order of spins or orbitals brings, so the crystal may be unstable against one.", "The hull is built from a list of measured and predicted phases of these elements, in the same method. Most of those were relaxed by a learned potential and then loosely by DFT, which in a few left the potential's cell as it was.", "In our tests the cohesive energies of 22 transition metals missed by 0.4 eV per atom on average, and a compound carries its elements' errors in proportion.", "A label such as F1 counts that element's sites, in the structure's order.", "The formation energy is relative to fcc Sr (ferromagnetic in r²SCAN, unlike the real metal; the moments lower that metal by about 8 meV per Sr atom), ω-Zr (lower in r²SCAN than its usual form) and F₂ molecules.", "Our list of phases has no other structure of this formula, so none was compared.", "The gap of a halide in r²SCAN is typically 25 to 35% too narrow, by our tests."], "structure": {"cell": {"a": 5.42, "c": 11.668}, "sites": [["Sr", "4e", 0, 0, 0.3318], ["Zr", "2a", 0, 0, 0], ["F", "8i", 0.1708, 0.1708, 0.1572], ["F", "8i", 0.2473, 0.2473, 0.4493]], "relaxed_in": "r²SCAN", "before_relaxation": {"source": "a calculated one, made by putting other elements into a structure from the Materials Project or the Crystallography Open Database and relaxing it with the learned potential PET-OMat", "space_group": "I-42m", "cell": {"a": 5.474, "c": 11.814}, "sites": [["Sr", "4e", 0, 0, 0.331], ["Zr", "2a", 0, 0, 0], ["F", "8i", 0.1717, 0.1717, 0.1575], ["F", "8i", 0.2489, 0.2489, 0.4482]]}}, "values": {"formation_energy_eV_per_atom": -4.134, "energy_above_hull_meV_per_atom": 62, "cohesive_energy_eV_per_atom": 5.62, "band_gap_eV": 7.25, "gap_is_direct": false, "least_direct_gap_eV": 7.38, "density_g_per_cm3": 4.05, "volume_Å3_per_atom": 15.58, "magnetic_order": "none", "dimensions_of_bonding": 3, "is_polar": false, "nearest_neighbours_Å": {"Zr–F": 2.02, "Sr–F": 2.34}, "neighbours": {"Sr": "6 F (2 at 2.34, 2 at 2.42 and 2 at 2.53 Å) [SrF₆ octahedron, angles 65 to 108°; 2 more F at 3.18 Å]", "Zr": "8 F (4 at 2.02 and 4 at 2.25 Å) [ZrF₈ triangular dodecahedron]", "F1": "1 Zr at 2.25 Å and 2 Sr at 2.42 and 2.53 Å", "F2": "1 Zr at 2.02 Å and 1 Sr at 2.34 Å"}, "shortest_distances_of_other_pairs_Å": {"Sr–Zr": 3.87, "Sr–Sr": 3.93}, "lowest_mixture_of_other_formulas": [{"formula": "Sr5Zr3F22", "space_group": "P2_12_12", "share_of_atoms": 0.909, "formation_energy_eV_per_atom": -4.192, "structure_is_from": "the Materials Project"}, {"formula": "SrF2", "space_group": "Fm-3m", "share_of_atoms": 0.091, "formation_energy_eV_per_atom": -4.24, "structure_is_from": "the Materials Project"}], "energy_above_that_mixture_meV_per_atom": 62}, "notes_on_the_results": {"notes": ["Through its 6 F, Sr shares an edge with 1 Zr, and corners with 4 Sr (Sr–F–Sr 120°) and 4 Zr. Through its 8 F, Zr shares edges with 2 Sr, and corners with 8 Sr.", "No moments survive from a start with parallel spins.", "The band gap is indirect, from a point near k = (0.31, 0.31, 0) to the zone-boundary point k = (0, 0, 1). The least direct gap lies at the zone-boundary point k = (0, 0, 1). Here k is in the reciprocal axes of the conventional cell."]}, "run_times": {"relaxation_and_ground_state": ["r²SCAN single point, 2 runs (11 atoms): 10 s (75 k-points, spin-polarised) and 11 s (245 k-points) on 4 vCPUs (AMD EPYC).", "r²SCAN relaxation (11 atoms, 75 k-points, 5 steps): 11 s on 4 vCPUs (AMD EPYC).", "r²SCAN single point with band energies, 2 runs (11 atoms, 75 k-points): 10 s (bands at 26 k-points) and 11 s (bands at 40 k-points) on 4 vCPUs (AMD EPYC).", "Together these used 3.5 vCPU-minutes."]}}